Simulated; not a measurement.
{"material": "ZrSi₂ on InAlAs₂(001)", "family": "semiconductors under one contact", "design": {"semiconductor": "InAlAs2", "face": "(001)", "contact": "ZrSi2"}, "name": "ZrSi₂ on InAlAs₂(001)", "semiconductor": "InAlAs2", "semiconductor_face": "(001)", "contact": "ZrSi2", "contact_structure": "C49", "contact_space_group": "Cmcm", "spin": "none, so any magnetic order is left out", "terminating_element": null, "segregated_element": null, "method": "Periodic cells of alternating semiconductor and contact, each with two interfaces and its own orientation of the contact, which takes the strain. The learned potential PET-MAD chose each cell's endings and arrangement. Our DFT code then relaxed all but the semiconductor's middle in r²SCAN (PAW, 480 eV). A barrier joins r²SCAN's Fermi level to the bulk's HSE06 band edges through the electrostatic potential in that middle, with spin–orbit coupling in the valence edge. It and the interface energy are means of the cell's two interfaces. The interface energy is against the bulk semiconductor and the strained contact, whose strain energy is the learned potential's, at the chemical potentials given, which are in the middle of any range that is left free, and against the pure element for any added atoms. That with no reservoir has each cell at the potentials that favour it least, of those that the two crystals allow with the difference between the two mixed elements held as given. A relaxation has settled once its forces are under 0.12 eV/Å and the next step promises under 0.03 eV, or once they are under 0.35 eV/Å and two steps have gained under 0.03 eV.", "check_against_measurements": {"summary": "The calculated electron barriers were compared with 84 published values, for cleanly laid metals and a few silicides on 16 semiconductors, and their difference between two semiconductors under one contact was 0.42 eV off (root mean square), or 0.38 eV without two partly finished cases. Diamond, SiC, GaN and ZnO were then set aside, as their barriers had been 0.6 to 1.2 eV off in separate checks of changing the contact, and on the other eleven it was 0.30 eV off, against 0.58 eV for predicting none, with barriers that were 0.16 eV too low on average, and nearly 0.4 eV on ZnS, ZnTe and CdTe. The difference between two contacts on one III–V crystal was worse than predicting none, and so was that between two nitrides or other such compounds on Si or Ge. On Ge, counting a later comparison, six of the seven contacts that were calculated under 0.35 eV measure 0.49 to 0.60. The ordered alloys, InAs, GaSb, AlSb, AlP, BP, BAs, BeTe, CdSe, the polar faces of CdS, compound contacts on any of these but Si and Ge, hole barriers, interface energies and the effect of changing the face are unchecked.", "properties": {"electron barrier": {"bar": "missed, with an error in a change of 0.42 eV, against a bar of 0.40 and 1.50 for predicting no change, once two partly finished cases are counted", "least_change_taken_as_resolved": "0.45 eV"}}, "failed": {"a barrier's change between two contacts on one III–V crystal": "an error in a change of 0.22 eV, against a bar of 0.40 and 0.17 for predicting no change", "a barrier's change between two nitrides or other such compounds on Si or Ge": "an error in a change of 0.36 eV, against a bar of 0.40 and 0.26 for predicting no change"}}, "notes": ["arsenic's chemical potential is against its layers as r²SCAN relaxed them, which lie much further apart than in grey arsenic", "every interface is clean and at 0 K; the search lets the outer 3 to 4 Å of each crystal mix, which for a reactive metal can take up most or all of the contact, as that may be only 11 Å thick", "the search is short and can miss the lowest arrangement, and the barriers have no image lowering or band bending", "the k-mesh is shifted to leave out the zone's centre, so states at a band's very edge aren't sampled; a negative barrier means that the Fermi level lies in the band, and its size is rough", "VASP supplied the band edges' small steps from the k-mesh to the true extrema, and the spin–orbit shift", "the two mixed elements' chemical potentials differ as the energies of formation of InAs and AlAs do, or as nearly as the contact allows", "InAlAs₂ is an ordered crystal, which stands for the alloy with equal parts"], "caution": "Some of these results are doubtful; see the notes after them.", "electron_barrier_eV": 0.43, "hole_barrier_eV": 0.93, "hse06_band_gap_eV": 1.36, "interface_energy_J_per_m2": -0.05, "interface_energy_with_no_reservoir_J_per_m2": 0.9, "values_are": "means over the cells", "cells_without_a_result": 0, "barrier_standard_error_eV": 0.31, "barrier_standard_error_is": "from the difference between a cell's two interfaces", "chemical_potentials_against_the_elements_eV": {"In": -0.37, "Al": -0.85, "As": -0.37, "Zr": -0.99, "Si": -0.5}, "cells": [{"contact_face": "(010)", "contact_strains_percent": [1.4, 0.8], "area_angstrom2": 69.1, "formula": "Al16As38In16Si30Zr21", "electron_barrier_eV": 0.43, "hole_barrier_eV": 0.93, "interface_energy_J_per_m2": -0.05, "rough_electron_barriers_at_the_semiconductors_upper_and_lower_faces_from_the_field_in_its_middle_eV": [0.74, 0.13], "k_mesh": [4, 4, 1], "largest_force_eV_per_angstrom": 0.085, "relaxation_settled": true, "thickest_mixed_layer_angstrom": 2.2, "contact_atoms": 51, "contact_atoms_over_3.6_angstrom_from_the_semiconductors": 27, "structure_from_the_learned_potential": {"lattice_angstrom": [[8.311, 0.0, 0.0], [0.0, 8.311, 0.0], [0.476, 3.633, 38.496]], "species": ["Si", "Si", "Si", "Si", "Si", "Si", "Si", "Si", "Si", "Si", "Zr", "Zr", "Zr", "Zr", "Zr", "As", "As", "As", "As", "As", "In", "Zr", "In", "In", "In", "As", "As", "As", "As", "Al", "Al", "Al", "Al", "As", "As", "As", "As", "In", "In", "In", "In", "As", "As", "As", "As", "Al", "Al", "Al", "Al", "As", "As", "As", "As", "In", "In", "In", "In", "As", "As", "As", "As", "Al", "Al", "Al", "Al", "As", "As", "As", "As", "In", "In", "In", "In", "As", "As", "As", "As", "Al", "Al", "Al", "Al", "As", "As", "As", "As", "As", "Zr", "Zr", "Zr", "Zr", "Zr", "Si", "Si", "Si", "Si", "Si", "Si", "Si", "Si", "Si", "Si", "Zr", "Zr", "Zr", "Zr", "Zr", "Si", "Si", "Si", "Si", "Si", "Si", "Si", "Si", "Si", "Si", "Zr", "Zr", "Zr", "Zr", "Zr"], "cartesian_positions_angstrom": [[3.256, 5.484, -15.64], [5.754, 4.646, -15.622], [0.757, 6.331, -15.621], [4.095, 7.986, -15.617], [6.581, 7.156, -15.615], [2.436, 2.999, -15.615], [1.607, 0.519, -15.611], [7.425, 1.336, -15.602], [4.934, 2.155, -15.606], [8.245, 3.836, -15.601], [4.875, 6.281, -13.52], [8.267, 8.003, -13.499], [1.627, 4.707, -13.504], [3.288, 1.353, -13.476], [6.574, 2.978, -13.448], [7.359, 5.497, -12.548], [2.428, 7.208, -12.526], [4.098, 3.808, -12.498], [0.808, 2.224, -12.46], [5.782, 0.368, -12.365], [5.899, 2.309, -10.468], [8.228, 4.019, -10.445], [6.22, 6.744, -10.359], [2.301, 5.812, -10.305], [2.465, 2.714, -10.308], [0.048, 6.238, -8.722], [8.275, 2.097, -8.667], [4.255, 6.2, -8.644], [4.205, 2.013, -8.527], [-0.01, 0.029, -7.312], [-0.008, 4.148, -7.22], [4.126, 8.234, -7.249], [4.222, 4.136, -7.246], [6.233, -0.01, -5.939], [6.254, 4.16, -5.877], [2.045, -0.005, -5.93], [2.107, 4.169, -5.938], [6.233, 6.233, -4.298], [6.233, 2.078, -4.298], [2.078, 6.233, -4.298], [2.078, 2.078, -4.298], [0.0, 6.233, -2.695], [0.0, 2.078, -2.695], [4.156, 6.233, -2.695], [4.156, 2.078, -2.695], [0.0, 0.0, -1.348], [0.0, 4.156, -1.348], [4.156, 8.311, -1.348], [4.156, 4.156, -1.348], [6.233, 0.0, 0.0], [6.233, 4.156, 0.0], [2.078, 0.0, 0.0], [2.078, 4.156, 0.0], [6.233, 6.233, 1.603], [6.233, 2.078, 1.603], [2.078, 6.233, 1.603], [2.078, 2.078, 1.603], [0.0, 6.233, 3.206], [0.0, 2.078, 3.206], [4.156, 6.233, 3.206], [4.156, 2.078, 3.206], [0.0, 0.0, 4.554], [0.0, 4.156, 4.554], [4.156, 8.311, 4.554], [4.156, 4.156, 4.554], [6.234, -0.008, 5.943], [6.233, 4.149, 5.904], [2.077, -0.006, 5.847], [2.077, 4.15, 5.933], [1.946, 2.015, 7.492], [2.206, 6.284, 7.492], [6.047, 2.092, 7.541], [6.417, 6.204, 7.546], [8.162, 2.381, 9.086], [4.3, 5.908, 9.087], [3.957, 1.755, 9.18], [0.2, 6.537, 9.184], [3.446, 3.893, 10.365], [0.712, 4.392, 10.364], [4.257, 7.89, 10.501], [8.204, 0.399, 10.501], [6.23, 8.296, 12.078], [2.907, 6.745, 12.369], [1.248, 1.531, 12.366], [7.856, 4.929, 12.448], [4.601, 3.347, 12.454], [2.071, 4.139, 13.273], [7.064, 2.456, 13.351], [5.395, 5.822, 13.352], [0.423, 7.426, 13.388], [3.726, 0.849, 13.388], [0.414, 3.292, 15.471], [3.731, 4.978, 15.471], [7.886, 0.802, 15.48], [4.578, 7.474, 15.481], [2.889, 2.487, 15.483], [1.261, 5.789, 15.482], [6.23, 4.137, 15.483], [5.406, 1.642, 15.489], [7.052, 6.628, 15.489], [2.073, 8.291, 15.499], [6.231, 8.291, 17.638], [1.24, 1.644, 17.632], [7.897, 4.961, 17.622], [4.565, 3.31, 17.622], [2.91, 6.628, 17.632], [7.059, 2.475, 18.409], [2.074, 4.137, 18.412], [0.415, 7.457, 18.407], [5.403, 5.795, 18.406], [3.735, 0.815, 18.407], [5.396, 1.646, 19.952], [0.41, 3.31, 19.953], [7.065, 6.629, 19.951], [3.738, 4.971, 19.952], [2.075, -0.016, 19.952], [6.233, 4.138, 20.734], [1.243, 5.804, 20.739], [7.891, 0.813, 20.735], [4.571, 7.458, 20.73], [2.904, 2.483, 20.733]]}, "structure_relaxed_in_r2scan": {"lattice_angstrom": [[8.311, 0.0, 0.0], [0.0, 8.311, 0.0], [0.474, 3.643, 38.519]], "species": ["Si", "Si", "Si", "Si", "Si", "Si", "Si", "Si", "Si", "Si", "Zr", "Zr", "Zr", "Zr", "Zr", "As", "As", "As", "As", "As", "In", "Zr", "In", "In", "In", "As", "As", "As", "As", "Al", "Al", "Al", "Al", "As", "As", "As", "As", "In", "In", "In", "In", "As", "As", "As", "As", "Al", "Al", "Al", "Al", "As", "As", "As", "As", "In", "In", "In", "In", "As", "As", "As", "As", "Al", "Al", "Al", "Al", "As", "As", "As", "As", "In", "In", "In", "In", "As", "As", "As", "As", "Al", "Al", "Al", "Al", "As", "As", "As", "As", "As", "Zr", "Zr", "Zr", "Zr", "Zr", "Si", "Si", "Si", "Si", "Si", "Si", "Si", "Si", "Si", "Si", "Zr", "Zr", "Zr", "Zr", "Zr", "Si", "Si", "Si", "Si", "Si", "Si", "Si", "Si", "Si", "Si", "Zr", "Zr", "Zr", "Zr", "Zr"], "cartesian_positions_angstrom": [[3.267, 5.483, -15.65], [5.76, 4.624, -15.624], [0.766, 6.315, -15.634], [4.095, 7.979, -15.62], [6.587, 7.153, -15.621], [2.439, 2.998, -15.621], [1.607, 0.507, -15.618], [7.423, 1.332, -15.61], [4.928, 2.146, -15.611], [8.243, 3.824, -15.605], [4.882, 6.271, -13.534], [8.265, 7.977, -13.516], [1.63, 4.706, -13.529], [3.278, 1.356, -13.485], [6.583, 2.954, -13.466], [7.385, 5.462, -12.59], [2.437, 7.204, -12.566], [4.114, 3.805, -12.45], [0.796, 2.237, -12.474], [5.81, 0.352, -12.349], [5.902, 2.32, -10.473], [8.233, 4.027, -10.432], [6.176, 6.643, -10.409], [2.301, 5.849, -10.342], [2.517, 2.762, -10.404], [0.008, 6.228, -8.703], [8.284, 2.124, -8.643], [4.237, 6.22, -8.637], [4.179, 2.026, -8.539], [-0.006, 0.031, -7.306], [-0.023, 4.154, -7.2], [4.129, 8.252, -7.25], [4.206, 4.14, -7.265], [6.235, -0.01, -5.926], [6.233, 4.163, -5.866], [2.05, -0.004, -5.917], [2.1, 4.169, -5.922], [6.233, 6.233, -4.298], [6.233, 2.078, -4.298], [2.078, 6.233, -4.298], [2.078, 2.078, -4.298], [0.0, 6.233, -2.695], [0.0, 2.078, -2.695], [4.156, 6.233, -2.695], [4.156, 2.078, -2.695], [0.0, 0.0, -1.348], [0.0, 4.156, -1.348], [4.156, 8.311, -1.348], [4.156, 4.156, -1.348], [6.233, 0.0, 0.0], [6.233, 4.156, 0.0], [2.078, 0.0, 0.0], [2.078, 4.156, 0.0], [6.233, 6.233, 1.603], [6.233, 2.078, 1.603], [2.078, 6.233, 1.603], [2.078, 2.078, 1.603], [0.0, 6.233, 3.206], [0.0, 2.078, 3.206], [4.156, 6.233, 3.206], [4.156, 2.078, 3.206], [0.0, 0.0, 4.554], [0.0, 4.156, 4.554], [4.156, 8.311, 4.554], [4.156, 4.156, 4.554], [6.233, -0.005, 5.936], [6.233, 4.152, 5.896], [2.078, -0.005, 5.836], [2.078, 4.151, 5.935], [1.952, 2.004, 7.489], [2.203, 6.297, 7.49], [6.046, 2.095, 7.538], [6.419, 6.205, 7.54], [8.167, 2.374, 9.052], [4.298, 5.919, 9.053], [3.964, 1.748, 9.155], [0.191, 6.545, 9.156], [3.45, 3.896, 10.355], [0.706, 4.394, 10.353], [4.256, 7.878, 10.501], [8.208, 0.414, 10.499], [6.233, 8.297, 12.053], [2.942, 6.747, 12.372], [1.213, 1.534, 12.372], [7.888, 4.92, 12.441], [4.578, 3.36, 12.441], [2.077, 4.14, 13.32], [7.046, 2.478, 13.363], [5.42, 5.8, 13.363], [0.45, 7.427, 13.411], [3.705, 0.852, 13.412], [0.411, 3.301, 15.491], [3.743, 4.976, 15.491], [7.883, 0.801, 15.491], [4.583, 7.477, 15.49], [2.89, 2.491, 15.497], [1.263, 5.788, 15.497], [6.232, 4.139, 15.497], [5.41, 1.645, 15.502], [7.056, 6.633, 15.502], [2.077, 8.294, 15.516], [6.233, 8.294, 17.658], [1.24, 1.652, 17.646], [7.898, 4.966, 17.644], [4.568, 3.31, 17.646], [2.913, 6.626, 17.647], [7.061, 2.478, 18.427], [2.075, 4.14, 18.43], [0.419, 7.462, 18.42], [5.405, 5.798, 18.422], [3.736, 0.815, 18.421], [5.399, 1.646, 19.967], [0.411, 3.31, 19.968], [7.069, 6.628, 19.961], [3.742, 4.967, 19.967], [2.076, -0.017, 19.966], [6.234, 4.138, 20.748], [1.249, 5.803, 20.752], [7.892, 0.811, 20.748], [4.574, 7.457, 20.742], [2.905, 2.48, 20.74]]}}], "notes_on_the_results": {"notes": ["in cell 1 the two interfaces together are rich in the semiconductor's anions, as the search could choose among a face's endings and add atoms; a real contact with fewer to draw on could have another barrier", "in its cell the two crystals have mixed, so the interface isn't abrupt: the barrier there is that of the mixed layer found, and not of the contact's own crystal and face, and the interface energy includes the heat of that reaction, as far as this thin cell and short search let it go", "the search could add or remove atoms at the chemical potentials given, as if from a reservoir, and the interface energy includes what that gained; had the two crystals been their only source, with pure elements left over or the alloy's proportions shifted, the same cells would give 0.90 J/m², or less if those elements reacted in turn", "along (001) this ordered alloy is a stack of pure planes, and the search tried only three of each face's four endings, so which parent compound's layer meets the contact, and a surplus of up to a plane, may come from that limit or from only a slight preference"]}, "run_times": ["structure search with the learned potential PET-MAD (121 atoms): 841 s on 16 vCPUs (AMD EPYC).", "r²SCAN relaxation in our DFT code (121 atoms): 94 s on 16 vCPUs (Intel Xeon).", "r²SCAN single point in our DFT code (121 atoms): 683 s on 16 vCPUs (Intel Xeon)."]}